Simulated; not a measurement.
{"formula": "KCe(NH2)4", "space_group": "C2/c", "property": "refractive index and optical absorption", "method": {"name": "r²SCAN by independent particles, moved to HSE06's gap, without excitons, local fields, phonons or spin–orbit coupling", "program": "dft", "known_error": "We have no test on magnets, and in our tests on 54 other crystals with direct gaps over 1.2 eV, it missed the refractive index measured below the gap by 3% on average."}, "notes": ["Spin–orbit coupling, which is left out, splits a partly filled f shell, and may change the gap and this spectrum markedly.", "The onsets share the error of HSE06's gap. We have no test on such magnets, and in our tests on 44 magnetic insulators of 3d metals HSE06 missed the measured gap by 0.7 eV on average.", "The remaining notes are on the crystal's structure and ground state.", "r²SCAN leaves the 4f electron of trivalent Ce at the Fermi level, which can make an insulator a metal. A partly filled 4f shell has several states in r²SCAN, and a calculation can end in one that is up to 0.1 eV per atom above the lowest.", "Beside the open 4f shell of trivalent Ce, Eu or Yb, the gap in r²SCAN usually opens at the 4f levels, and was 4 to 8 times too narrow in our tests on five oxides.", "r²SCAN can choose the wrong magnetic order, or give one to a crystal that really has none."], "caution": "Some of these results are doubtful; see the notes after them.", "values": {"refractive_index_at_long_wavelengths": 1.61, "electronic_permittivity": 2.6, "refractive_index_at_589_nm": 1.63, "refractive_index_at_589_nm_by_polarisation": {"at 50° from a": 1.61, "at 18° from c": 1.64, "along b": 1.65}, "birefringence_at_long_wavelengths": 0.026, "birefringence_at_589_nm": 0.032, "abbe_number": null, "onset_of_direct_absorption_at_1_per_μm_eV": 3.32, "onset_above_band_gap_eV": 0.61, "onset_of_direct_absorption_at_10_per_μm_eV": 6.23, "direct_absorption_at_589_nm_per_μm": 0, "efficiency_of_an_ideal_solar_cell_0.5_μm_thick_by_direct_absorption_percent": 1.1}, "structure": {"cell": {"a": 7.404, "b": 16.956, "c": 6.21, "beta": 121.46}, "sites": [["K", "4e", 0, 0.194, 0.25], ["Ce", "4e", 0, 0.4305, 0.25], ["N", "8f", 0.2207, 0.4515, 0.7197], ["N", "8f", 0.222, 0.3294, 0.2134], ["H", "8f", 0.1281, 0.158, 0.7436], ["H", "8f", 0.1317, 0.0241, 0.1954], ["H", "8f", 0.1569, 0.3029, 0.0409], ["H", "8f", 0.2228, 0.4162, 0.8544]], "relaxed_in": "r²SCAN", "starting_structure": "a guess, made by putting other elements into another crystal's structure, and relaxing or resizing it with learned potentials"}, "ground_state": {"method": "r²SCAN", "program": "dft", "energy_above_hull_meV_per_atom": 0, "magnetic_order": "ferromagnetic", "kind_of_order_is_decided_in_this_method": false}, "notes_on_the_results": {"notes": ["Every transition is moved up by 2.15 eV, which makes the least direct gap 2.70 eV, as in HSE06. That is also its band gap.", "The transition across r²SCAN's least direct gap, at Γ, is forbidden or nearly so: its Kane energy 2|p|²/m is under 0.01 eV. The first transition at that point whose mean Kane energy is 1 eV or more lies 2.91 eV higher.", "Direct absorption that is under 1 per μm, but can still matter in a thick piece, begins at the least direct gap of 2.70 eV.", "Some polarisation reaches 1 per μm at 3.30 eV, but from 3.62 to 3.92 eV none does, and only at 4.00 eV do they all. The first polarisation lies at 25° from c and the last at 16° from a, 17° apart. In between, the strongest absorption falls back to 0.07 per μm, at 3.78 eV.", "Up to 10 eV, the mean ε₂, smoothed by 0.1 eV, has peaks of 0.18 at 4.5 eV, 1.9 at 7.6 eV and 1.9 at 9.3 eV.", "The mean index rises by 0.0174 from 656 to 486 nm, for an Abbe number of 36.4, which doesn't count, since the crystal absorbs at or near those wavelengths.", "Sunlight (AM1.5G) offers 4.0 mA/cm² above the band gap of 2.70 eV, of which a film 500 nm thick on a mirror, with no reflection at its front, absorbs 0.5. With only the radiative loss of a perfect absorber with that gap, a film's efficiency would be 1.1%. That is as uncertain as the absorption near the edge.", "The shift exceeds the gap that it corrects, so the strength of the absorption near the edge is uncertain. Where that absorption is strong, the index is uncertain too, even at long wavelengths. In a magnet one shift for all transitions is crude, and those within an ion's own shell, which colour many such crystals, are missing. r²SCAN misplaces the f levels of Ce, so the transitions from or to them are unreliable.", "A weaker band lies below the main absorption, and the onset at 1 per μm may be either's.", "The remaining notes are on the crystal's structure and ground state.", "The magnetic order is undecided, since the lowest states are too close to rank with confidence."]}, "run_times": {"this_property": ["HSE06 single point with band energies (28 atoms, 24 k-points, bands at 3 k-points, spin-polarised): 3.0 min on 16 vCPUs (Intel Xeon).", "r²SCAN single point with independent-particle optics, 2 runs (28 atoms, 120 k-points, spin-polarised): 47 s (1 k-point for the optics, 59 empty bands) and 11 min (100 empty bands, k·p interpolation between the k-points) on 16 vCPUs (Intel Xeon).", "Together these used 3.8 vCPU-hours."]}}